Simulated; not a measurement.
{"material": "amorphous SiO₂/largely crystalline HfO₂ with an oxide layer of 75% Ac and 25% Gd", "family": "dipole layers between amorphous silica and largely crystalline hafnia", "design": {"dopant": "Gd", "codopant": "Ac", "share": 75}, "added_cations_1e14_per_cm2": {"Ac": 5.44, "Gd": 1.81}, "method": "Learned potentials made this structure. NEP89 quenched the two films, and PET-MAD relaxed them, and then, with every mass set to 25 u, melted the middle of the stack at 5000 K, held it at 3200 K for 4.5 ps, cooled it to 1400 K in 9 ps and then to 100 K, and relaxed it. r²SCAN in VASP at 420 eV (PAW, Γ point, dipole correction) then relaxed it for up to 12 steps, towards 0.12 eV/Å. Atoms tagged 0 stayed where the potentials put them, and those tagged 2 moved as one body. A threshold shift is the vacuum step of a blank, which is the same stack with a layer of HfO₂, less this stack's. The learned potential is poor for open 4f shells, so it melted Y in place of Gd, and only the DFT relaxation tells the two apart. There Gd is trivalent, with its 4f electrons held in the core, so their levels are left out of the gap. Our DFT code has no PAW file of Eu, Gd or Yb with 4f in the core, so VASP calculated these cells. The undoped ones are our DFT code's.", "check_against_measurements": "This method missed its check: for six elements, differences between mean shifts were 0.32 V off, where 0.25 was allowed and predicting no change gives 0.44. That supports a large change's direction, and not its size. The other quantities are unchecked. No measured shift was compared for Ac. Measured with Gd alone, in other stacks: about −0.35 V from a cap of unknown dose, though +0.11 V without the gate's silicon overlayer (Caraveo-Frescas et al., Applied Physics Letters, 2012).", "limits": "There is no silicon channel, gate metal or fixed charge, and the layer was put at the interface by hand. The potentials have no explicit long-range electrostatics. PET-MAD's energies favour large dipoles more than r²SCAN's do, so it probably exaggerates differences between layers. The slab's free faces can set its gap. The melt's height is fixed by an assumed volume for each oxide, which the added thickness mostly repeats.", "note": "This is one small glass. Its step scatters from glass to glass by 0.6 to 1.2 V, depending on the layer, so only the mean of many is a prediction. A state's shares are of its weight inside VASP's PAW spheres, and another division would give other shares.", "zero_of_the_shifts": "The blank only adds HfO₂ to HfO₂, which should shift nothing, yet its vacuum step lies 0.26 ± 0.05 V from that of the stack with no layer, for an unknown cause. So the zero of these shifts is unsure by about that much, and those from the blank were mostly more negative than the measured ones.", "threshold_shift_of_all_cells_V": {"mean": -0.62, "standard_error": 0.065, "cells": 128, "mean_from_the_stack_with_no_layer": -0.355}, "r2SCAN": {"vacuum_step_hafnia_less_silica_eV": -0.66, "slab_gap_eV": 4.091, "highest_filled_state_shares": {"O": 0.93, "Si": 0.0, "Hf": 0.03, "Ac": 0.03, "Gd": 0.0}, "lowest_empty_state_shares": {"O": 0.19, "Si": 0.01, "Hf": 0.65, "Ac": 0.06, "Gd": 0.09}, "threshold_shift_V": -1.343, "largest_force_left_eV_per_angstrom": 0.502, "dopants": {"Ac": {"effective_coordination_number": 6.01, "oxygen_bond_angstrom": 2.541, "share_of_its_oxygens_on_Si": 0.52, "share_of_its_oxygens_on_Hf": 0.45}, "Gd": {"effective_coordination_number": 6.17, "oxygen_bond_angstrom": 2.307, "share_of_its_oxygens_on_Si": 0.38, "share_of_its_oxygens_on_Hf": 0.62}}, "Si_O_Si_bridges": 40, "oxygens_on_one_Si": 16, "O_O_bonds": 0}, "structure_from_the_learned_potentials": {"cell_angstrom": [10.5, 10.5, 31.0], "elements": "O O Si O Si Si Si O O O O Si O O O O O O O Si O Si O Si O Si Si O O Si O Si O O O O O Si O O Si O Si Si O O Si O O O O Si Si O O O Si O Si O O O O O O O O Si O Si Si O Hf O O Hf O Hf O O Hf O Hf O O O O O Hf Hf O O Hf O O O O Hf O O Hf O O O O O O O Hf Hf O O O O Hf O Hf O Hf Hf O O Hf Hf Hf O O Hf O O Hf O Hf O O O O Hf O Hf O O O O Ac Gd O O Ac O Ac O O O O Ac O O Ac Gd Ac O O O", "tags": "01110001101101101001010101101101101111000100010111111011000110001001110122111111122221211221121121211211112212212122222112221121222221112211212111111111111111111111", "positions_angstrom": [[1.367, 3.552, 9.474], [0.986, 4.707, 11.722], [6.817, 4.953, 9.992], [4.894, 4.526, 12.442], [2.68, 0.043, 7.679], [1.785, 3.06, 7.978], [7.221, 2.867, 6.363], [7.737, 2.747, 13.292], [8.909, 8.865, 11.331], [1.906, 1.447, 7.911], [6.544, 9.302, 12.019], [4.638, 5.993, 11.822], [5.672, 4.278, 9.066], [0.623, 8.124, 16.576], [4.666, 6.996, 13.122], [3.459, 10.0, 9.025], [3.91, 2.806, 14.003], [0.466, 3.497, 7.053], [2.461, 7.602, 9.005], [3.724, 2.079, 15.441], [6.526, 1.433, 5.962], [10.01, 6.963, 16.162], [8.234, 2.994, 7.715], [7.616, 9.899, 11.004], [9.153, 5.465, 6.985], [3.357, 6.948, 14.281], [7.08, 9.989, 15.841], [6.089, 9.77, 7.196], [7.822, 1.015, 11.287], [7.125, 2.384, 11.826], [8.081, 5.749, 9.304], [0.052, 8.827, 11.246], [0.527, 2.106, 11.662], [5.876, 3.805, 6.576], [4.894, 2.64, 16.43], [2.126, 6.221, 13.51], [6.039, 6.11, 10.941], [1.473, 3.297, 11.072], [10.291, 7.312, 8.298], [7.688, 7.738, 7.774], [4.943, 3.433, 7.887], [6.71, 6.013, 15.08], [8.811, 6.591, 8.106], [9.366, 3.856, 6.833], [3.839, 0.305, 6.532], [3.763, 8.611, 11.143], [5.399, 0.698, 6.928], [3.013, 2.904, 11.484], [9.768, 1.132, 13.871], [8.796, 2.842, 15.717], [1.89, 0.933, 13.705], [1.71, 6.138, 11.952], [8.45, 1.873, 14.491], [5.242, 8.067, 8.986], [7.356, 3.736, 10.943], [3.957, 0.494, 15.232], [3.756, 8.474, 9.557], [8.5, 3.417, 5.444], [6.584, 8.789, 8.363], [5.494, 2.047, 12.001], [0.657, 7.339, 11.58], [1.533, 9.385, 7.383], [3.312, 3.668, 7.676], [7.314, 9.8, 9.412], [9.496, 7.155, 14.655], [0.505, 9.265, 9.776], [5.182, 1.82, 8.118], [0.56, 0.975, 12.851], [6.547, 8.832, 14.812], [4.273, 3.061, 12.481], [1.046, 8.33, 8.562], [0.506, 9.951, 12.281], [8.466, 9.646, 24.022], [4.968, 0.582, 25.549], [7.63, 8.731, 19.421], [1.424, 0.184, 19.683], [1.196, 7.052, 21.245], [5.101, 5.32, 19.87], [8.426, 9.435, 21.957], [5.036, 8.915, 21.629], [9.552, 2.28, 21.592], [10.214, 5.514, 23.741], [1.462, 4.395, 24.026], [3.216, 0.258, 23.738], [3.214, 5.506, 23.731], [8.8, 4.289, 21.919], [10.216, 0.263, 23.73], [8.177, 4.397, 18.349], [10.317, 5.35, 21.135], [6.716, 6.982, 25.122], [1.464, 0.58, 25.55], [2.961, 0.367, 17.94], [4.448, 9.748, 18.487], [1.462, 3.022, 25.5], [10.4, 3.284, 20.154], [8.142, 1.229, 18.387], [4.961, 3.024, 25.504], [8.183, 6.356, 18.99], [3.214, 2.98, 23.544], [6.014, 9.776, 17.073], [6.826, 2.046, 19.553], [8.463, 5.834, 25.556], [3.809, 8.159, 17.507], [1.454, 4.382, 21.959], [8.996, 7.012, 21.024], [10.261, 0.52, 20.781], [10.215, 8.237, 23.543], [6.715, 8.235, 23.54], [6.925, 8.228, 21.335], [10.216, 6.984, 25.128], [4.965, 5.832, 25.545], [6.125, 6.12, 18.111], [10.216, 2.987, 23.542], [7.705, 1.821, 21.232], [3.216, 6.979, 25.119], [3.215, 8.232, 23.535], [10.217, 1.73, 25.124], [6.717, 0.263, 23.732], [6.716, 1.728, 25.128], [3.008, 3.391, 21.339], [0.298, 0.607, 18.021], [8.466, 0.581, 25.55], [1.465, 9.646, 24.022], [3.216, 1.729, 25.128], [10.228, 8.666, 21.367], [3.747, 6.731, 20.154], [8.465, 8.276, 25.496], [3.067, 8.083, 21.455], [4.964, 8.274, 25.493], [8.467, 3.022, 25.498], [4.965, 4.391, 24.025], [6.716, 5.51, 23.734], [8.466, 4.398, 24.028], [5.234, 0.926, 19.384], [5.645, 3.552, 18.924], [6.63, 6.364, 20.625], [1.468, 8.274, 25.494], [4.967, 9.645, 24.022], [4.768, 4.275, 21.664], [9.033, 9.936, 18.341], [1.467, 5.833, 25.552], [0.114, 8.87, 19.355], [6.71, 2.984, 23.547], [2.887, 9.198, 19.783], [10.286, 3.421, 17.691], [3.712, 2.467, 18.306], [8.578, 9.753, 16.431], [3.868, 6.219, 15.59], [7.612, 7.206, 13.348], [0.262, 5.561, 16.556], [1.823, 6.919, 18.333], [1.555, 9.535, 21.887], [2.574, 1.731, 20.325], [7.225, 0.863, 14.95], [3.062, 8.523, 14.447], [4.376, 9.927, 12.974], [8.747, 7.147, 17.257], [10.238, 5.742, 19.189], [6.736, 4.142, 16.4], [5.564, 7.404, 16.408], [1.66, 10.222, 15.84], [3.158, 6.01, 11.146], [2.373, 2.411, 16.319], [3.112, 4.26, 19.466]]}, "structure_after_r2SCAN": {"cell_angstrom": [10.5, 10.5, 31.0], "elements": "O O Si O Si Si Si O O O O Si O O O O O O O Si O Si O Si O Si Si O O Si O Si O O O O O Si O O Si O Si Si O O Si O O O O Si Si O O O Si O Si O O O O O O O O Si O Si Si O Hf O O Hf O Hf O O Hf O Hf O O O O O Hf Hf O O Hf O O O O Hf O O Hf O O O O O O O Hf Hf O O O O Hf O Hf O Hf Hf O O Hf Hf Hf O O Hf O O Hf O Hf O O O O Hf O Hf O O O O Ac Gd O O Ac O Ac O O O O Ac O O Ac Gd Ac O O O", "tags": "01110001101101101001010101101101101111000100010111111011000110001001110122111111122221211221121121211211112212212122222112221121222221112211212111111111111111111111", "positions_angstrom": [[1.367, 3.552, 9.474], [1.124, 4.705, 11.783], [6.821, 4.955, 10.006], [5.026, 4.566, 12.384], [2.68, 0.043, 7.679], [1.785, 3.06, 7.978], [7.221, 2.867, 6.363], [7.907, 2.689, 13.304], [8.976, 8.896, 11.312], [1.906, 1.447, 7.911], [6.616, 9.326, 12.038], [4.728, 6.057, 11.839], [5.672, 4.278, 9.066], [0.964, 8.037, 16.581], [4.798, 6.994, 13.172], [3.459, 10.0, 9.025], [3.797, 2.946, 13.898], [0.466, 3.497, 7.053], [2.461, 7.602, 9.005], [3.967, 2.291, 15.386], [6.526, 1.433, 5.962], [10.462, 6.805, 16.097], [8.234, 2.994, 7.715], [7.666, 9.912, 11.003], [9.153, 5.465, 6.985], [3.525, 6.999, 14.334], [7.691, 9.962, 15.97], [6.089, 9.77, 7.196], [7.893, 1.031, 11.25], [7.225, 2.386, 11.859], [8.081, 5.749, 9.304], [0.118, 8.823, 11.26], [0.758, 2.074, 11.7], [5.876, 3.805, 6.576], [5.163, 3.021, 16.221], [2.257, 6.334, 13.554], [6.086, 6.162, 10.895], [1.596, 3.316, 11.072], [10.291, 7.312, 8.298], [7.688, 7.738, 7.774], [4.943, 3.433, 7.887], [6.843, 6.063, 14.976], [8.811, 6.591, 8.106], [9.366, 3.856, 6.833], [3.839, 0.305, 6.532], [3.775, 8.597, 11.138], [5.399, 0.698, 6.928], [3.18, 2.96, 11.33], [10.029, 1.164, 13.876], [9.196, 3.032, 15.616], [2.166, 0.775, 13.668], [1.806, 6.166, 12.014], [8.766, 1.948, 14.513], [5.242, 8.067, 8.986], [7.391, 3.74, 10.95], [4.341, 0.724, 15.202], [3.756, 8.474, 9.557], [8.5, 3.417, 5.444], [6.584, 8.789, 8.363], [5.592, 2.08, 12.078], [0.707, 7.324, 11.587], [1.533, 9.385, 7.383], [3.312, 3.668, 7.676], [7.314, 9.8, 9.412], [9.892, 6.954, 14.6], [0.505, 9.265, 9.776], [5.182, 1.82, 8.118], [0.8, 0.93, 12.881], [7.184, 8.839, 14.909], [4.352, 3.134, 12.434], [1.046, 8.33, 8.562], [0.599, 9.937, 12.27], [9.186, 9.608, 24.009], [5.688, 0.544, 25.536], [8.429, 8.644, 19.441], [2.104, 0.232, 19.742], [1.882, 7.011, 21.204], [5.673, 5.41, 19.83], [9.142, 9.392, 21.957], [5.77, 8.87, 21.688], [10.202, 2.313, 21.546], [10.933, 5.476, 23.728], [2.181, 4.357, 24.013], [3.936, 0.22, 23.725], [3.934, 5.468, 23.718], [9.53, 4.295, 21.94], [10.936, 0.225, 23.717], [8.575, 4.211, 18.651], [11.016, 5.33, 21.081], [7.436, 6.944, 25.11], [2.184, 0.542, 25.538], [3.501, 0.51, 18.037], [5.032, 9.932, 18.522], [2.181, 2.984, 25.487], [11.081, 3.315, 20.135], [8.819, 1.318, 18.318], [5.681, 2.986, 25.491], [8.766, 6.304, 19.006], [3.933, 2.942, 23.531], [6.611, 9.706, 17.177], [7.571, 2.355, 19.381], [9.183, 5.796, 25.544], [4.117, 8.519, 17.411], [2.13, 4.364, 21.971], [9.67, 6.952, 21.082], [10.903, 0.559, 20.8], [10.934, 8.199, 23.53], [7.435, 8.197, 23.526], [7.653, 8.178, 21.359], [10.935, 6.946, 25.115], [5.685, 5.794, 25.532], [6.586, 6.248, 18.075], [10.936, 2.949, 23.53], [8.36, 1.964, 21.064], [3.936, 6.941, 25.106], [3.935, 8.194, 23.522], [10.936, 1.692, 25.111], [7.437, 0.225, 23.719], [7.436, 1.69, 25.115], [3.705, 3.43, 21.358], [0.907, 0.648, 18.086], [9.186, 0.543, 25.537], [2.185, 9.608, 24.008], [3.935, 1.691, 25.115], [10.927, 8.585, 21.349], [4.397, 6.896, 20.017], [9.184, 8.238, 25.483], [3.762, 8.124, 21.426], [5.684, 8.236, 25.48], [9.187, 2.984, 25.485], [5.684, 4.353, 24.012], [7.436, 5.472, 23.721], [9.185, 4.36, 24.015], [5.942, 1.158, 19.118], [6.13, 3.704, 18.815], [7.274, 6.363, 20.584], [2.187, 8.236, 25.481], [5.686, 9.607, 24.009], [5.453, 4.356, 21.648], [9.694, 10.027, 18.432], [2.187, 5.795, 25.539], [0.863, 8.916, 19.383], [7.43, 2.946, 23.534], [3.714, 9.436, 19.959], [10.799, 3.33, 17.596], [4.252, 2.604, 18.273], [9.191, 9.727, 16.56], [3.96, 6.334, 15.715], [7.96, 7.218, 13.334], [0.851, 5.476, 16.489], [2.426, 6.81, 18.144], [2.214, 9.496, 21.899], [3.225, 1.788, 20.402], [7.697, 0.907, 15.195], [3.336, 8.592, 14.495], [4.431, 10.048, 12.927], [9.132, 6.751, 17.118], [10.756, 5.728, 19.127], [7.169, 4.318, 16.417], [5.86, 7.518, 16.362], [2.171, 10.19, 16.017], [3.237, 6.04, 11.181], [2.661, 2.487, 16.371], [3.701, 4.384, 19.548]]}, "run_times": ["melt and quench of 2 cells with the learned potential PET-MAD, 64 runs (164 atoms): 2,941 to 5,178 s each on 4 vCPUs (AMD EPYC, Intel Xeon).", "r²SCAN relaxation in VASP, 128 runs (164 atoms): 1,108 to 4,688 s each on 16 vCPUs (AMD EPYC, Intel Xeon).", "HSE06 single point in VASP, 4 runs (164 atoms): 1,620 to 2,258 s each on 16 vCPUs (AMD EPYC, Intel Xeon)."]}